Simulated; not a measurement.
{"formula": "Zr3NbN", "space_group": "Pm-3m", "property": "optical response and colour of a metal", "method": {"name": "r²SCAN", "program": "dft", "known_error": "In our tests on 21 metals, its reflectance near 633 nm missed the measured one by 4 percentage points in the median, but by 19 to 28 in copper, TiN and AuAl₂, and in an earlier test by 38 in VN."}, "notes": ["The spectrum is that of independent particles, without local fields or spin–orbit coupling. The free electrons' damping isn't calculated, but taken as 0.1 eV. The transitions between bands are smeared by 0.1 eV, and their lifetimes, which would smooth peaks and dips, are left out.", "A reflectance is a flat surface's at normal incidence, and the colour is that of its mirror reflection in daylight. They and ε are means over polarisations. The film is free-standing and has that mean ε, and the sunlight is AM1.5G. The sphere is far smaller than the wavelength, and a value for a range is a mean over photon energy. The dip is the lowest clear local minimum from 390 to 750 nm, and its place is only rough.", "The lowest plasmon is taken as the first energy at which ε₁ rises through zero with an ε₂ under 2, or under 5 if that zero is sharp. The strongest peak of energy loss can lie far higher. Over 8 eV ε₁ often grazes zero, so the plasmon can be many eV wide, and another zero could have counted. Its energy hasn't been tested against measurement."], "values": {"unscreened_plasma_energy_of_free_electrons_eV": 4.72, "lowest_plasmon_eV": 12.88, "interband_onset_eV": null, "reflectance_percent": {"450 nm": 53, "550 nm": 55, "633 nm": 59, "650 nm": 59}, "permittivity_at_633_nm": {"ε1": -4.1, "ε2": 22}, "dip_in_reflectance": {"wavelength_nm": 490, "reflectance_percent": 52}, "interband_ε2": {"0.5 eV": 24, "0.75 eV": 32, "1 eV": 45, "1.25 eV": 44, "1.5 eV": 30, "2 eV": 21, "3 eV": 16, "5 eV": 8.7}, "plasmonic_quality_−ε1/ε2_at_633_nm": 0.19, "colour_CIELAB": {"L*": 79, "a*": 3, "b*": 1, "C*": 3}, "sunlight_absorbed_by_an_opaque_piece_percent": 40, "daylight_through_a_10_nm_film_percent": 23, "absorption_of_a_small_sphere_in_water_um2_per_um3": {"400 to 700 nm": 14, "700 to 1350 nm": 4.3}, "mean_interband_ε2_from_800_to_2500_nm": 37}, "structure": {"cell": {"a": 4.497}, "sites": [["Zr", "3c", 0, 0.5, 0.5], ["Nb", "1a", 0, 0, 0], ["N", "1b", 0.5, 0.5, 0.5]], "relaxed_in": "r²SCAN", "starting_structure": "a calculated one from the Alexandria database"}, "ground_state": {"method": "r²SCAN", "program": "dft", "energy_above_hull_meV_per_atom": 78, "magnetic_order": "none"}, "notes_on_the_results": {"notes": ["The mean ε₁ first rises through zero at 0.70 eV, but with an ε₂ of 36 that is too damped to count as a plasmon. The lowest zero that is sharp, or has little loss, is the plasmon at 12.88 eV.", "Up to 8 eV, the mean ε₂ of the transitions between bands has a local peak of 46 at 1.1 eV. It is already over 1 at 0.3 eV, the lowest energy that is looked at, so no onset is given. A clear window, in which it stays under 1 just above the plasmon, is looked for only where the plasmon lies under 5 eV.", "The absorption of a small sphere of it in water has no strong, clear peak between 0.5 and 5 eV, but rises to 61 μm² per μm³ by 5 eV. The sphere's plasmon needs ε₁ near −3.5 and a small ε₂."]}, "run_times": {"this_property": ["r²SCAN single point with independent-particle optics (5 atoms, 686 k-points, 76 bands, k·p interpolation between the k-points): 35 s on 4 vCPUs (Intel Xeon)."]}}